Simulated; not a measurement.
{"formula": "U2Re3Si5", "space_group": "P4/mnc", "property": "relaxed structure and formation energy", "method": {"name": "r²SCAN", "program": "dft", "known_error": "On compounds of Pa to Cm in our tests, with or without rVV10, it missed over 50 measured formation enthalpies by 0.07 to 0.08 eV per atom and 147 volumes by 2.2% on average. Its competing phases and elements may have used any of our builds. Put on one zero, their energies agreed within 0.13 meV per atom in nine of ten, but about one magnetic run in fifty ended in another state."}, "notes": ["A learned potential took the relaxation's first steps, and DFT finished it. No distortion of lower symmetry was looked for, except any that an order of spins or orbitals brings, so the crystal may be unstable against one.", "The values with spin–orbit coupling rest on a further run, with no atom moved and the spins started along c. All the others leave it out. With Pa to Cm we haven't tested the coupling's effect on the formation energy against measurement, and it can differ much between functionals and between programs.", "The hull is built from a list of measured and predicted phases of these elements, in the same method. Most of those were relaxed by a learned potential and then loosely by DFT, which in a few left the potential's cell as it was.", "In our tests the cohesive energies of 22 transition metals missed by 0.4 eV per atom on average, and a compound carries its elements' errors in proportion.", "In our tests the cohesive energies of Th to Cm missed by up to 1 eV per atom.", "The states at the Fermi level are averaged over about 0.1 eV.", "A label such as Re1 counts that element's sites, in the structure's order.", "The formation energy is relative to α-U, hcp Re and diamond Si.", "A partly filled 5f shell has several states in r²SCAN, and a calculation can end in one that is up to 0.1 eV per atom above the lowest, with another gap and another ranking of the magnetic orders. In our tests, r²SCAN's volumes for metals with moments on uranium ran from 4% too small to 7% too large.", "The moments on uranium are the spins alone, without the orbital moment, which opposes the spin and is usually as large or larger. The real moments on uranium, and their order, may be quite different, and in many such metals they vanish.", "Uranium has no stable isotope, so this crystal is radioactive.", "DFT can miss strong correlation in the 5f bands of uranium, so the real states at the Fermi level may be quite different.", "r²SCAN can give a metal moments that are too large, or that the real one lacks, and can choose the wrong order."], "values": {"formation_energy_eV_per_atom": -0.497, "energy_above_hull_meV_per_atom": 0, "cohesive_energy_eV_per_atom": 6.19, "band_gap_eV": 0.0, "states_at_fermi_level_per_eV_per_atom": 0.63, "unenhanced_sommerfeld_coefficient_mJ_per_K2_per_mol_of_atoms": 1.5, "density_g_per_cm3": 11.81, "volume_Å3_per_atom": 16.52, "magnetic_order": "antiferromagnetic", "kind_of_order_is_decided_in_this_method": true, "net_moment_μB_per_formula_unit": 0.0, "formation_energy_with_spin_orbit_eV_per_atom": -0.498, "band_gap_with_spin_orbit_eV": 0.0, "states_at_fermi_level_with_spin_orbit_per_eV_per_atom": 0.65, "dimensions_of_bonding": 3, "is_polar": false, "nearest_neighbours_Å": {"Re–Si": 2.47, "U–Si": 2.91}, "neighbours": {"U": "9 Si at 2.91 to 3.20 Å and 4 Re (2 at 3.09 and 2 at 3.31 Å)", "Re1": "6 Si (4 at 2.47 and 2 at 2.69 Å), 2 Re at 2.73 Å and 4 U at 3.31 Å", "Re2": "6 Si at 2.47 to 2.52 Å, 2 Re at 2.95 Å and 2 U at 3.09 Å", "Si1": "4 Re at 2.52 Å, 2 Si at 2.62 and 2.83 Å and 4 U at 3.02 Å", "Si2": "3 Re (2 at 2.50 and 1 at 2.69 Å), 4 Si (2 at 2.58 and 2 at 2.73 Å) and 4 U (2 at 3.18 and 2 at 3.20 Å)", "Si3": "4 Re (3 at 2.47 and 1 at 2.49 Å), 2 Si at 2.58 Å and 3 U at 2.91 Å"}, "shortest_distances_of_other_pairs_Å": {"U–U": 3.85}, "lowest_mixture_of_other_formulas": [{"formula": "U4Re7Si6", "space_group": "Im-3m", "share_of_atoms": 0.472, "formation_energy_eV_per_atom": -0.485, "structure_is_from": "the Materials Project"}, {"formula": "Re4Si7", "space_group": "Cm", "share_of_atoms": 0.291, "formation_energy_eV_per_atom": -0.421, "structure_is_from": "the Materials Project"}, {"formula": "U3Si5", "space_group": "P-62m", "share_of_atoms": 0.237, "formation_energy_eV_per_atom": -0.441, "structure_is_from": "our own calculations"}], "energy_above_that_mixture_meV_per_atom": -41}, "structure": {"cell": {"a": 11.01, "c": 5.451}, "sites": [["U", "8h", 0.0734, 0.2358, 0], ["Re", "4d", 0, 0.5, 0.25], ["Re", "8h", 0.3564, 0.6234, 0], ["Si", "4e", 0, 0, 0.2407], ["Si", "8g", 0.1729, 0.6729, 0.25], ["Si", "8h", 0.1857, 0.4748, 0]], "relaxed_in": "r²SCAN", "before_relaxation": {"source": "a calculated one from the Materials Project", "space_group": "P4/mnc", "cell": {"a": 10.965, "c": 5.481}, "sites": [["U", "8h", 0.0709, 0.2365, 0], ["Re", "4d", 0, 0.5, 0.25], ["Re", "8h", 0.3596, 0.6257, 0], ["Si", "4e", 0, 0, 0.2317], ["Si", "8g", 0.1765, 0.6765, 0.25], ["Si", "8h", 0.1846, 0.4767, 0]]}}, "notes_on_the_results": {"notes": ["Another structure of this formula, one built by analogy with a form of U₂Os₃Si₅, in space group Ibam, lies 49 meV per atom above the crystal.", "The relaxed crystal is itself among the listed phases, one from the Materials Project, and the Materials Project or the COD lists a sample in its space group."]}, "run_times": {"relaxation_and_ground_state": ["The learned potential PET-OMat, first guess at the structure, which DFT may not use (40 atoms): 10 s on 4 vCPUs (AMD EPYC).", "r²SCAN single point, 31 runs: from 59 s (40 atoms, 72 k-points, spin-polarised, light settings) to 6.6 min (40 atoms, 160 k-points, spin-polarised) on 4 vCPUs, summing to 97 min.", "r²SCAN single point, 9 runs (spin-polarised): from 61 s (40 atoms, 72 k-points, light settings) to 5.9 min (40 atoms, 150 k-points) on 16 vCPUs (AMD EPYC), summing to 17 min.", "r²SCAN single point, 2 runs (40 atoms, 72 k-points, spin-polarised, light settings): 6 s each on one H100 GPU.", "r²SCAN relaxation, 3 runs (40 atoms, 72 k-points, spin-polarised): from 6.2 min (8 steps) to 23 min (10 steps) on 16 vCPUs, summing to 42 min.", "r²SCAN single point with band energies (40 atoms, 160 k-points, bands at 89 k-points, spin-polarised): 8 s on one H100 GPU.", "r²SCAN single point with density of states (40 atoms, 32 k-points, 256-point k-mesh for the density of states, spin-polarised): 6 s on one H100 GPU.", "r²SCAN+SOC single point with density of states (40 atoms, 32 k-points, 256-point k-mesh for the density of states): 2.2 min on 16 vCPUs (AMD EPYC).", "Together these used 23 vCPU-hours and 26 s of an H100."]}}